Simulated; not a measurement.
{"formula": "SrNiH4", "space_group": "Cmcm", "property": "band gap", "method": {"name": "HSE06, without phonons or spin–orbit coupling", "program": "dft", "known_error": "In our tests on 44 magnetic insulators of 3d metals, HSE06 missed the measured gap, mostly an edge of absorption, by 0.7 eV on average, and was usually too wide."}, "notes": ["Whether the gap is direct is judged in the zone of the magnetic cell, which is twice as large as the crystal's primitive cell and folds its bands.", "HSE06 can open a false gap in a magnetic chalcogenide, pnictide or intermetallic compound of V, Cr, Fe, Co or Ni that is really a metal, or make a real gap far too wide: in one of our tests three times the measured one.", "The remaining notes are on the crystal's structure and ground state.", "r²SCAN can give a metal moments that are too large, or that the real one lacks, and can choose the wrong order."], "caution": "The crystal's structure or ground state is in some doubt; see the notes after the results.", "structure": {"cell": {"a": 3.686, "b": 12.382, "c": 5.133}, "sites": [["Sr", "4c", 0, 0.3658, 0.25], ["Ni", "4c", 0, 0.0913, 0.25], ["H", "4a", 0, 0, 0], ["H", "4c", 0, 0.5858, 0.25], ["H", "8f", 0, 0.1821, 0.0303]], "relaxed_in": "r²SCAN", "starting_structure": "a calculated one from the Alexandria database"}, "values": {"band_gap_eV": 1.27, "gap_type": "indirect", "least_direct_gap_eV": 1.48}, "ground_state": {"method": "r²SCAN", "program": "dft", "energy_above_hull_meV_per_atom": 12, "band_gap_eV": 0.0, "magnetic_order": "antiferromagnetic"}, "notes_on_the_results": {"notes": ["The structure was relaxed as a metal's, since r²SCAN leaves it no gap.", "The remaining notes are on the crystal's structure and ground state.", "The ground state's bands, in r²SCAN, touch or overlap only slightly, and that functional can close a real gap."]}, "run_times": {"this_property": ["HSE06 single point with band energies (24 atoms, 72 k-points, bands at 5 k-points, spin-polarised): 85 s on 16 vCPUs (Intel Xeon)."]}}